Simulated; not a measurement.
{"formula": "C5H10N3O4P", "space_group": "P-1", "property": "effective masses", "method": {"name": "r²SCAN+rVV10 without spin–orbit coupling or phonons, as the bare bands' conductivity masses, averaged over each edge's carriers at 300 K", "program": "The DFT code and BoltzTraP2 26.3.1"}, "notes": ["A carrier's mass is the harmonic mean over directions.", "The distance to the next band is the least at one k-point, among the states within 0.1 eV of the edge.", "Values are capped at 50 mₑ. A heavier mass is only rough, and the interpolation's noise can make it far too light.", "Coordinates of k are in the reciprocal axes of the conventional cell.", "The remaining notes are on the crystal's structure and ground state.", "In a crystal of molecules, the gap in r²SCAN+rVV10 was typically 35 to 45% narrower than by G₀W₀ in our tests."], "values": {"electron_mass_mₑ": 5.2, "electron_masses_by_direction_mₑ": {"at 8° from a": 2.3, "at 15° from the normal to the ac plane": 7.8, "normal to the ab plane": "over 50"}, "electron_density_of_states_mass_mₑ": 8.2, "effective_density_of_conduction_states_at_300_K_per_cm3": 5.9e+20, "conduction_bottom_at": "near k = (0.11, 0, −0.48)", "distance_to_the_next_conduction_band_eV": 0.0, "hole_mass_mₑ": 13, "hole_masses_by_direction_mₑ": {"along b": 4.5, "at 7° from [10−1]": "over 50", "at 26° from [101]": "over 50"}, "hole_density_of_states_mass_mₑ": 15, "effective_density_of_valence_states_at_300_K_per_cm3": 1.4e+21, "valence_top_at": "zone-boundary point k = (−0.5, 0.5, 0.5)", "distance_to_the_next_valence_band_eV": 0.18}, "structure": {"cell": {"a": 6.09, "b": 7.199, "c": 9.87, "alpha": 99.25, "beta": 99.41, "gamma": 103.06}, "sites": [["C", "2i", 0.0179, 0.4412, 0.1986], ["C", "2i", 0.1425, 0.7746, 0.0109], ["C", "2i", 0.1983, 0.5291, 0.7865], ["C", "2i", 0.2294, 0.5407, 0.3079], ["C", "2i", 0.3841, 0.6311, 0.8897], ["H", "2i", 0.0344, 0.0895, 0.8633], ["H", "2i", 0.0738, 0.1665, 0.4706], ["H", "2i", 0.1889, 0.6185, 0.4005], ["H", "2i", 0.218, 0.4326, 0.6959], ["H", "2i", 0.2652, 0.9764, 0.1949], ["H", "2i", 0.3192, 0.4333, 0.3377], ["H", "2i", 0.3488, 0.6435, 0.2664], ["H", "2i", 0.4989, 0.8303, 0.0806], ["H", "2i", 0.4375, 0.1226, 0.4382], ["H", "2i", 0.4389, 0.3738, 0.11], ["P", "2i", 0.2794, 0.9737, 0.6476], ["O", "2i", 0.0601, 0.7985, 0.5845], ["O", "2i", 0.2921, 0.1206, 0.5522], ["O", "2i", 0.2845, 0.0542, 0.7989], ["O", "2i", 0.4907, 0.8803, 0.6477], ["N", "2i", 0.0448, 0.3237, 0.0874], ["N", "2i", 0.1241, 0.8968, 0.1214], ["N", "2i", 0.3553, 0.7522, 1.0004]], "relaxed_in": "r²SCAN+rVV10", "starting_structure": "a measured one from the Crystallography Open Database"}, "ground_state": {"method": "r²SCAN+rVV10", "program": "dft", "energy_above_hull_meV_per_atom": 126, "magnetic_order": "none"}, "notes_on_the_results": {"notes": ["Electrons, whose edge lies at a point near k = (0.11, 0, −0.48): 2.28 mₑ at 8° from a, 7.75 at 15° from the normal to the ac plane and 75 normal to the ab plane, with a harmonic mean of 5.16. Their density-of-states mass, with all bands and valleys, is 8.24 mₑ. At the edge's own wavevector, the next band lies 0.11 eV higher. Among the states within 0.1 eV of the edge, that vertical distance falls to zero.", "Holes, whose edge lies at the zone-boundary point k = (−0.5, 0.5, 0.5): 4.46 mₑ along b, 390 at 7° from [10−1] and 1600 at 26° from [101], with a harmonic mean of 13.2. Their density-of-states mass, with all bands and valleys, is 14.7 mₑ. At the edge's own wavevector, the next band lies 0.35 eV lower. Among the states within 0.1 eV of the edge, that vertical distance falls to about 0.18 eV.", "The remaining notes are on the crystal's structure and ground state.", "Its volume ends 6% smaller than in the measured structure from which it began. The calculation leaves out thermal and zero-point expansion.", "Another structure of this formula, in space group P-1 too, made of separate C₅H₈N₃ and H₂PO₄ groups whose atoms are bonded differently, lies 17 meV per atom below the crystal."], "on_the_method": {"known_error": "We have no test on crystals of molecules or on bands as narrow as its electrons' and holes', whose masses depend strongly on the functional, and whose real carriers often hop as small polarons."}}, "run_times": {"this_property": ["r²SCAN+rVV10 single point with band energies, 6 runs (46 atoms, 24 k-points): from 9 s (bands at 2 k-points) to 65 s (bands at 289 k-points) on 16 vCPUs, summing to 2.9 min.", "BoltzTraP2, band interpolation and Boltzmann transport (46 atoms, 4 bands, 584 irreducible k-points): 7 s on 4 vCPUs (AMD EPYC).", "Together these used 47 vCPU-minutes."]}}